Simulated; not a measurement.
{"formula": "Zr2Fe", "space_group": "I4/mcm", "property": "Bader charges", "method": {"name": "r²SCAN, with Bader's analysis of the density", "program": "our DFT code", "known_error": "In our tests on over 100 crystals, our DFT code's and VASP's mean charges of an element differed by 0.01 e in the median, and by about 0.3 e at most, in perchlorates, where our DFT code's match a calculation with all the electrons."}, "notes": ["A Bader charge is not an oxidation state: in a salt it's usually smaller, and in an alloy it also counts how the atoms share the space.", "Our own script averages the atoms' charges, and gives any maximum of the density on a bond between two like atoms of a non-metal or metalloid to those atoms.", "Electrons between the atoms, as in an electride, count as an atom's unless the density has a maximum there.", "The remaining notes are on the crystal's structure and ground state.", "r²SCAN puts the magnetic metals Cr, Fe and Co too low in energy beside many of their compounds, so one that has been made can seem unstable, most of all where that element is among its competing phases.", "r²SCAN can give a metal moments that are too large, or that the real one lacks, and can choose the wrong order."], "caution": "The crystal's structure or ground state is in some doubt; see the notes after the results.", "structure": {"cell": {"a": 6.626, "c": 5.196}, "sites": [["Zr", "8h", 0.1642, 0.6642, 0], ["Fe", "4a", 0, 0, 0.25]], "relaxed_in": "r²SCAN", "starting_structure": "a measured one from the Crystallography Open Database"}, "values": {"mean_charges_e": {"Zr": 0.73, "Fe": -1.46}, "mean_basin_volumes_Å3": {"Zr": 18.7, "Fe": 19.6}}, "ground_state": {"method": "r²SCAN", "program": "our DFT code", "energy_above_hull_meV_per_atom": 112, "magnetic_order": "ferromagnetic"}, "notes_on_the_results": {"notes": ["The remaining notes are on the crystal's structure and ground state.", "Its cell's c ends 7% shorter than in the measured structure from which it began, which is beyond the usual error."]}, "run_times": {"this_property": ["Our DFT code, r²SCAN single point with Bader charges (6 atoms, 768 k-points, spin-polarised): 64 s on 4 vCPUs (AMD EPYC)."]}}